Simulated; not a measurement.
{"formula": "Cu2ZnSiTe4", "space_group": "I-42m", "property": "point defect", "of": {"defect": "Zn vacancy"}, "method": {"name": "HSE06 supercell at one k-point, with the atoms relaxed from where r²SCAN+rVV10 left them after a search in PBEsol, and corrected for its size, with r²SCAN+rVV10's changes of energy in a larger supercell of 128 atoms", "program": "VASP 6.6.1, with our DFT code for the band gap and the permittivities, and pydefect 0.10.1 for the correction", "known_error": "This sort of defect wasn't checked systematically, but donors' levels deeper than 0.1 eV were 0.3 eV from measured ones on average, and anion vacancies' 0.5 eV; those tests had no larger supercell and no relaxation in the hybrid."}, "notes": ["Charges from +2 to −2 were calculated, in a supercell of 48 atoms whose images lie 11.1 Å apart. There, at one mean-value k-point, away from Γ, VASP relaxed nine defect structures with PBEsol, and then, with r²SCAN+rVV10, the best at each charge that the defect held. A relaxation stops, often at its first step in the second functional, once it is predicted to gain under 4 meV more in the first or 8 meV in the second, and that gain is counted. One that runs out of steps may have up to 50 meV left. The size correction (after Kumagai and Oba) uses a static permittivity of 12.6 to 12.7 by axis.", "At a charge of 0 or above, the vacancy's holes can bond the anions around it in many ways. So further starting structures brought those anions together, or moved one towards the empty site. The most promising new structures, if any, were also relaxed in r²SCAN+rVV10, and count where it finds them clearly lower. A still lower one isn't ruled out.", "The remaining notes are on the crystal's structure and ground state.", "r²SCAN+rVV10 puts Cu's and Ag's filled d levels too high, so such a compound's gap is typically 0.6 to 1.1 eV too narrow, and can close.", "With spin–orbit coupling a gap in r²SCAN+rVV10 is usually too narrow, so it needn't be nearer the real one than the gap without."], "caution": "Some of these results are doubtful; see the notes after them.", "values": {"host_band_gap_eV": 1.14, "stable_charges": [0, -1, -2], "further_charges_may_be_stable": true, "transition_levels": [{"charges": "0/-1", "above_valence_band_eV": null, "below_conduction_band_eV": null}, {"charges": "-1/-2", "above_valence_band_eV": null, "below_conduction_band_eV": null}]}, "structure": {"cell": {"a": 5.947, "c": 11.842}, "sites": [["Cu", "4d", 0, 0.5, 0.25], ["Zn", "2a", 0, 0, 0], ["Si", "2b", 0, 0, 0.5], ["Te", "8i", 0.2422, 0.2422, 0.3703]], "relaxed_in": "r²SCAN+rVV10", "starting_structure": "a calculated one from the Materials Project"}, "ground_state": {"method": "r²SCAN+rVV10", "program": "our DFT code", "energy_above_hull_meV_per_atom": 11, "magnetic_order": "none"}, "notes_on_the_results": {"notes": ["VASP then relaxed the perfect cell and two of the defect's structures in HSE06, on the same lattice but without dispersion forces. The perfect cell's atoms moved by up to 0.03 Å, which gained 0.10 eV, and the defect's structures were given the same moves beforehand. The valence-band top is the perfect cell's highest level, moved by r²SCAN's step from its k-point to the true top. The gap of 1.14 eV is HSE06's by our DFT code on r²SCAN's structure, plus the 0.11 eV by which relaxing widened it at the cell's k-point. These values leave out spin–orbit coupling, which narrows the ground state's gap by 0.17 eV.", "A carrier is widely spread in the hybrid. In so small a cell its exchange with itself and the size correction then make its level too deep, so that isn't settled. In our tests such acceptors came out 0.15 to 0.35 eV deeper than measured.", "With r²SCAN+rVV10, VASP also relaxed the states that are stable or nearly so in a larger supercell, of 128 atoms whose images lie 16.8 Å apart, and corrected them likewise. That changed their energies by −0.01 eV at −2. HSE06 wasn't run in that cell, and its energies at those charges are given the same changes.", "As the Fermi level rises through the gap, the defect's charge goes from 0 to −1, then −2. (0/−1) isn't settled: at a charge of 0, a further hole may well be held like the one before it, but this method can't show by how much. (−1/−2) isn't settled, and came out 0.43 eV above the valence-band top and 0.72 eV below the conduction-band bottom. It isn't known whether the defect can turn positive.", "Counting from the valence-band top, the study from r²SCAN+rVV10's energies, in HSE06's gap of 1.03 eV on r²SCAN's structure, has (0/−1) shallow, about 0.039 eV from the valence-band top by a hydrogen-like model; (−1/−2) shallow, about 0.16 eV from the valence-band top by a hydrogen-like model.", "At a charge of −2, its 4 nearest Te (at first 2.66 Å away) move about 0.15 Å inwards. At a charge of −1, with one unpaired electron, its 4 nearest Te (at first 2.66 Å away) move about 0.15 Å inwards.", "The defect's own relaxation in HSE06 gained 0.01 eV at −1 and 0.01 eV at −2. At a charge of −1 a carrier has a wide orbital, which in so small a cell gains up to 0.10 eV too much by exchange with itself, so it may be bound that much less.", "The following capture's numbers are only for information, and aren't settled, since its level isn't. At a charge of −1 the defect can capture an electron from the conduction-band bottom, which frees 0.72 eV. The atoms then move, by 1.0 amu^½ Å in mass-weighted distance, and give 0.04 eV to phonons, so the emission peaks at 0.68 eV. Of that relaxation, 0.03 eV is the correction for the cell's size, mostly for the ions' polarisation beyond it. The motion and its forces are only those within the cell. They relax too little within the cell for the phonons' energy to be told from noise, but by a classical estimate the band is 0.11 eV wide at half its height at 300 K. As it came, that energy is 24 meV, for a Huang–Rhys factor of 1.7, which is only for information. The two states' parabolas cross 2.9 eV up, which is the classical barrier to capture without light. Any error in HSE06's gap passes into these energies.", "The study in r²SCAN has these doubts, which the hybrid hasn't tested. With the Fermi level at the conduction-band bottom, Cu on Zn's site and a distant vacancy of Cu together cost 0.5 eV less, so there this vacancy may turn into such a pair."]}, "run_times": {"this_property": ["Our DFT code, r²SCAN single point, 2 runs (8 atoms): 11 s (200 k-points) and 14 s (75 k-points) on 4 vCPUs (Intel Xeon).", "Our DFT code, r²SCAN single point with band energies, 3 runs (8 atoms): from 9 s (5×5×5 k-mesh, bands at 4 k-points) to 24 s (147 k-points, bands at 70 k-points) on 4 vCPUs (Intel Xeon 6975P-C), summing to 44 s.", "Our DFT code, HSE06 single point with band energies (8 atoms, 75 k-points, bands at 3 k-points): 61 s on 16 vCPUs (AMD EPYC).", "Our DFT code, r²SCAN DFPT Γ-point phonons, permittivity and Born charges with their ground state (8 atoms, 200 k-points, further k-points of its own for the field's response): 5.5 min on 4 vCPUs (Intel Xeon Platinum 8488C).", "pydefect, finite-size charge corrections, 10 runs: 2 to 3 s each on 4 vCPUs, summing to 21 s.", "Its runs, timed or not, include those on the perfect crystal, and the semilocal search for the defect's structures."]}}